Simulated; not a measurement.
{"formula": "K2AmO3", "space_group": "C2/m", "property": "magnetic ground state among collinear orders", "method": {"name": "r²SCAN", "program": "dft", "known_error": "On compounds of Ce, Yb and the actinides in our tests, it told rightly whether a magnet has a net moment or is an antiferromagnet in 29 of 41, and gave moments to 30 of 43 that have no magnetic order."}, "notes": ["The moments are spins alone, and a site's is that within a sphere whose radius is about 0.4 of its atom's shortest bond.", "A label such as O1 counts that element's sites, in the structure's order.", "A partly filled 5f shell has several states in r²SCAN, and a calculation can end in one that is up to 0.1 eV per atom above the lowest, with another gap and another ranking of the magnetic orders. In our tests against measurement, r²SCAN bound trivalent americium too weakly, by about 0.8 eV for each Am atom, and tetravalent by 0.4. So it can make americium divalent where it really isn't.", "The moments on americium are the spins alone, without the orbital moment, which opposes the spin and is usually as large or larger. The real moments on americium, and their order, may be quite different, or they may vanish.", "r²SCAN puts the filled 5f levels of americium too high and the empty ones too low, so the real gap may be much wider than r²SCAN's, as it was by 1.5 to 2 eV in our tests of three dioxides."], "caution": "Some of these results are doubtful; see the notes after them.", "values": {"magnetic_order": "ferromagnetic", "kind_of_order_is_decided_in_this_method": false, "net_moment_μB_per_formula_unit": 5.0, "magnetisation_T": 0.57, "site_moments_μB": {"Am": 4.66, "O1": [-0.07, -0.13], "O2": -0.12}, "list_of_orders": [{"order": "parallel spins", "energy_meV_per_magnetic_atom": 0}, {"order": "spins opposed in none of the Am–Am pairs at 3.58 Å, all at 6.50 Å and all at 6.52 Å", "energy_meV_per_magnetic_atom": 0.4}, {"order": "spins opposed in 1/3 of the Am–Am pairs at 3.58 Å, none at 6.50 Å and none at 6.52 Å", "energy_meV_per_magnetic_atom": 34}, {"order": "spins opposed in 1/3 of the Am–Am pairs at 3.58 Å, all at 6.50 Å and all at 6.52 Å", "energy_meV_per_magnetic_atom": 34}, {"order": "spins opposed in all of the Am–Am pairs at 3.58 Å, all at 6.50 Å and none at 6.52 Å", "energy_meV_per_magnetic_atom": 100}]}, "structure": {"cell": {"a": 6.203, "b": 10.723, "c": 6.516, "beta": 108.79}, "sites": [["K", "2a", 0, 0, 0], ["K", "2d", 0, 0.5, 0.5], ["K", "4g", 0, 0.3447, 0], ["Am", "4h", 0, 0.1667, 0.5], ["O", "4i", 0.1845, 0, 0.6935], ["O", "8j", 0.2355, 0.1905, 0.3068]], "relaxed_in": "r²SCAN", "starting_structure": "a guess, made by putting other elements into another crystal's structure, with its cell estimated from like compounds, by learned potentials and a fit to DFT's volumes"}, "ground_state": {"method": "r²SCAN", "program": "dft", "energy_above_hull_meV_per_atom": null}, "notes_on_the_results": {"notes": ["By their coarse meshes of k-points, the list's energies can be several meV off.", "The magnetic order is undecided, since the lowest states are too close to rank with confidence. One of them has opposed spins and no net moment, and the values are for another.", "This is the lowest state found from ten collinear starts. The list's distances and energies, per Am, are from rougher runs with fewer k-points, on the structure relaxed from parallel spins. With the full k-points, and relaxed only where that promised a gain, the best other state lies 0.4 meV per Am higher. The list leaves out further states, from +36 up.", "An order of the f orbitals shifts atoms by up to 0.05 Å, which is averaged out in the structure that is given. Before that averaging, Am has 6 O at 2.18 to 2.37 Å.", "The f electrons can settle in several states here, and a plain start needn't reach the lowest. So after a first relaxation and search of the magnetic orders, the DFT code searched for it, on coarse settings and with no symmetry imposed. The r²SCAN structure and order were then found again, starting from that search's orbitals, which may have less symmetry than the structure that is given. A lower state may still exist, as in a larger cell. The starts and orders that this record tells of are the second search's. Each search of the orbitals was also tried with a negligible U, of 10⁻⁶ eV, which can change where it ends. The crystal isn't compared with competing phases, since their orbitals weren't searched in that way. The ground state wasn't run with spin–orbit coupling, since such a run can't be started from chosen orbitals here."]}}